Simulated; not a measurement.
{"subject": "2H-MoSe₂ with Te on 2.08% of the Se sites (6.7×10²⁰ cm⁻³)", "series": ["Dopants on 2.08% of the Se sites of 2H-MoSe₂ (6.7×10²⁰ cm⁻³)", "Te on Se in 2H-MoSe₂"], "host": {"name": "2H-MoSe₂", "space_group": "P6_3/mmc", "conventional_vectors_ang": {"a": [3.305, 0.0, 0.0], "b": [-1.653, 2.863, 0.0], "c": [0.0, 0.0, 13.093]}, "about": "Its lattice was relaxed beforehand in our DFT code, with r²SCAN+rVV10. It's the bulk layered crystal, and not a monolayer. Where the cell has several layers, only one holds a dopant.", "conduction_edge_at": "0.54 of the way from Γ to K", "valence_edge_at": "Γ"}, "cell": {"about": "One neutral dopant in a periodic cell with the undoped lattice, so the dopants form an ordered array, all of them substitutional, with no pairs, clusters or compensating defects. It doesn't show whether so much can be dissolved, or how much of it would be active in a real sample. In particular, one neutral dopant can't form a negative DX centre by taking another's electron.", "formula": "Mo24Se47Te", "nearest_dopants_apart_ang": 11.4, "vectors_ang": [[9.916, -5.725, 0.0], [0.0, -11.45, 0.0], [0.0, 0.0, -13.093]]}, "structure": {"method": "r²SCAN+rVV10 in VASP 6.6.1 (our patched build), on a k-mesh of 3×3×3, through Γ, with our own optimiser. PBEsol first relaxed 6 starts with no symmetry in a cell of 72 atoms: the dopant on its site, with its neighbours moved out or in, with a bond broken in either of two ways, and shaken. r²SCAN+rVV10 then relaxed the lowest few there, each with the symmetry that it nearly had, and the best once more with no symmetry and a bond stretched. A form with less symmetry is taken only if it's lower by about 0.03 eV. In r²SCAN+rVV10, a dopant whose valence differs from the replaced atom's began with a moment, and unless one is given lost it, or was lower without it. A hybrid's own relaxation, which wasn't run, might trap a carrier that this leaves free.", "site": "Se site, beside 3 Mo", "point_group": "3m", "keeps_the_site's_symmetry": true, "dopant's_move_ang": 0.21, "bonds_ang": ["Mo 2.698", "Mo 2.698", "Mo 2.698"], "the_replaced_atom's_bonds_ang": ["Mo 2.530", "Mo 2.530", "Mo 2.530"], "atoms_near_the_dopant_ang": ["Te 0.000 0.000 0.000", "Mo 1.683 -0.971 1.872", "Mo -1.683 -0.971 1.872", "Mo 0.000 1.943 1.872", "Se 1.663 -2.884 0.217", "Se 1.666 2.882 0.217", "Se 3.329 0.001 0.217", "Se -3.329 0.001 0.217", "Se -1.663 -2.884 0.217", "Se -1.666 2.882 0.217", "Se 0.000 0.000 3.490", "Se 1.661 -0.959 -3.034", "Se -1.661 -0.959 -3.034", "Se 0.000 1.918 -3.034"]}, "lattice_strain": {"method": "r²SCAN+rVV10 in VASP 6.6.1 (our patched build): the doped cell's stress, less the undoped cell's and corrected for the plane waves' cutoff and the forces left on its atoms, over the host's stiffness. This is the strain that would free the cell, to first order, averaged over the dopant's orientations. It includes the free carriers' own effect. The bands below are at the undoped lattice, and the gap's further change is the undoped host's under this strain, in r²SCAN+rVV10.", "known_error": "Against measured lattices, for 17 dopants in Si, Ge, diamond, GaAs, GaSb and two oxides, the median error in the strain over the dopants' density was 0.25 Å³, or 9%, with every sign right, which passed our check. In those oxides, Nb's in SrTiO₃ was 1% too large, and Sn's in In₂O₃ 37% too small. It has no layered host.", "mean_linear_strain_percent": 0.201, "by_axis_percent": {"across c": 0.132, "along c": 0.338}, "linear_strain_over_the_dopants'_density_ang3": 2.99, "gap's_further_change_eV": 0.015}, "bands": {"method": "Each method is a self-consistent run in VASP 6.6.1 (our patched build) on the structure above, with a Gaussian smearing of 0.08 eV and no spin–orbit coupling. Our own script unfolds its orbitals by projecting them on the host's Bloch states. A doped cell's band edge is where most of the weight of the host's edge state has gone, so the dopant's own states may lie in the gap beyond it. Where the dopant splits degenerate states, an edge or valley is the mean of those that fold onto one k-point of the cell. Changes are from the same cell with no dopant, and an edge's own shift is against the mean potential at the cores of the host's atoms beyond the dopant's neighbours. A share on an atom is that of the weight within all the atoms' spheres. Carriers count as free where over half of their orbital (or 35%, if that gives a whole number of them) lies on the host's few states nearest the edge, or nearly all on its nearest dozen, and the edge itself holds some. Two filled orbitals that share one such state evenly count as one. The plane waves reach 330 eV, with the PAW files Mo_sv, Se_GW and Te_GW. The array folds host states near the conduction edge onto each other, and the dopant's self-consistent potential mixes them. The scattering potential is the root-mean-square matrix element between those that first become nearly level, about 0.01 eV from the edge and 0.63 Å⁻¹ apart, times the cell's volume. Where a second band is nearly level at the same wavevector, the mean includes the element with it too, which may be zero by symmetry. In the Born approximation the rate of scattering between them goes as its square. It isn't a mobility, and says nothing of scattering between other states. It's left out where the dopant mixes them strongly with further levels.", "known_error": "For 11 isovalent dopants in tetrahedral hosts and In₂O₃, HSE06's change of gap, with the lattice free, always had the measured sign, and a median error of 0.02 eV, or 18% (15 to 34% in the meta-GGAs). It missed our check on the differences between one host's dopants. In our tests on F in ZnO and Al in Si, a cutoff of 620 eV with finer grids moved the meta-GGAs' change of gap, Fermi level and mass by at most 1%. For Al in 54 atoms of Si, a finer k-mesh moved HSE06's by 3%, 1% and under 1%. The array's shape matters. For 147 dopants in two shapes of cell, scaled to one concentration, r²SCAN's change of gap differed by a median of 0.012 eV (28% of it), and for one in ten by over 0.04 eV, or more than its own size.", "HSE06, a screened hybrid": {"k_mesh": "2×2×2, shifted off Γ", "spin": "It was run without spin.", "outcome": "It gives no free carriers.", "undoped_gap_eV": 1.388, "gap_change_eV": -0.022, "conduction_edge": {"shift_eV": -0.018, "weight_kept_percent": 96, "on_the_dopant_percent": 1.3}, "valence_edge": {"shift_eV": 0.004, "weight_kept_percent": 100, "on_the_dopant_percent": 0.7}, "gap_between_the_cell's_filled_and_empty_bands_at_the_k_points_run_eV": 1.365, "next_valleys": [{"band": "conduction", "at": "0.25 of the way from K to H", "from_the_edge_when_undoped_eV": 0.17, "change_eV": 0.032}, {"band": "valence", "at": "K", "from_the_edge_when_undoped_eV": 0.272, "change_eV": -0.007}], "conduction_band_at_the_level_that_one_electron_for_each_dopant_would_reach": {"slope_over_the_undoped_band's": 1.02, "with_only_the_seven_nearest_put_down_to_the_array": 1.02, "with_the_array's_own_slowing": 0.99, "weight_kept_percent": 99, "on_the_dopant_percent": 1.1, "mostly_in_its_shell": "p", "on_the_replaced_atom_when_undoped_percent": 0.5}, "scattering_potential_for_electrons_eV_ang3": 6.0}, "r²SCAN, a meta-GGA": {"k_mesh": "5×5×5, through Γ", "spin": "It was run without spin.", "outcome": "It gives no free carriers.", "undoped_gap_eV": 0.998, "gap_change_eV": -0.018, "conduction_edge": {"shift_eV": -0.015, "weight_kept_percent": 96, "on_the_dopant_percent": 1.1}, "valence_edge": {"shift_eV": 0.003, "weight_kept_percent": 100, "on_the_dopant_percent": 0.6}, "gap_between_the_cell's_filled_and_empty_bands_at_the_k_points_run_eV": 0.98, "next_valleys": [{"band": "conduction", "at": "0.25 of the way from K to H", "from_the_edge_when_undoped_eV": 0.179, "change_eV": 0.028}, {"band": "valence", "at": "K", "from_the_edge_when_undoped_eV": 0.323, "change_eV": -0.009}], "conduction_band_at_the_level_that_one_electron_for_each_dopant_would_reach": {"slope_over_the_undoped_band's": 1.02, "with_only_the_seven_nearest_put_down_to_the_array": 1.02, "with_the_array's_own_slowing": 0.99, "weight_kept_percent": 99, "on_the_dopant_percent": 1.0, "mostly_in_its_shell": "p", "on_the_replaced_atom_when_undoped_percent": 0.5}, "scattering_potential_for_electrons_eV_ang3": 5.0}, "TASK, a meta-GGA made for band gaps": {"k_mesh": "5×5×5, through Γ", "spin": "It was run without spin.", "outcome": "It gives no free carriers.", "undoped_gap_eV": 1.223, "gap_change_eV": -0.02, "conduction_edge": {"shift_eV": -0.017, "weight_kept_percent": 96, "on_the_dopant_percent": 1.1}, "valence_edge": {"shift_eV": 0.003, "weight_kept_percent": 100, "on_the_dopant_percent": 0.6}, "gap_between_the_cell's_filled_and_empty_bands_at_the_k_points_run_eV": 1.202, "next_valleys": [{"band": "conduction", "at": "0.25 of the way from K to H", "from_the_edge_when_undoped_eV": 0.032, "change_eV": 0.031}, {"band": "valence", "at": "K", "from_the_edge_when_undoped_eV": 0.33, "change_eV": -0.01}], "conduction_band_at_the_level_that_one_electron_for_each_dopant_would_reach": {"slope_over_the_undoped_band's": 1.03, "with_only_the_seven_nearest_put_down_to_the_array": 1.03, "with_the_array's_own_slowing": 1.0, "weight_kept_percent": 95, "on_the_dopant_percent": 0.9, "mostly_in_its_shell": "p", "on_the_replaced_atom_when_undoped_percent": 0.5}, "scattering_potential_for_electrons_eV_ang3": 5.0}, "LAK, a meta-GGA made for gaps and bonding": {"k_mesh": "5×5×5, through Γ", "spin": "It was run without spin.", "outcome": "It gives no free carriers.", "undoped_gap_eV": 1.062, "gap_change_eV": -0.017, "conduction_edge": {"shift_eV": -0.013, "weight_kept_percent": 96, "on_the_dopant_percent": 1.0}, "valence_edge": {"shift_eV": 0.003, "weight_kept_percent": 100, "on_the_dopant_percent": 0.6}, "gap_between_the_cell's_filled_and_empty_bands_at_the_k_points_run_eV": 1.046, "next_valleys": [{"band": "conduction", "at": "0.25 of the way from K to H", "from_the_edge_when_undoped_eV": 0.172, "change_eV": 0.028}, {"band": "valence", "at": "K", "from_the_edge_when_undoped_eV": 0.315, "change_eV": -0.01}], "conduction_band_at_the_level_that_one_electron_for_each_dopant_would_reach": {"slope_over_the_undoped_band's": 1.02, "with_only_the_seven_nearest_put_down_to_the_array": 1.02, "with_the_array's_own_slowing": 0.99, "weight_kept_percent": 99, "on_the_dopant_percent": 1.0, "mostly_in_its_shell": "p", "on_the_replaced_atom_when_undoped_percent": 0.5}, "scattering_potential_for_electrons_eV_ang3": 4.0}, "agreement": "The methods agree on the number of free carriers. At the undoped lattice the gap narrows in HSE06, r²SCAN, TASK and LAK."}, "run_times": ["PBEsol relaxation of a doped cell in VASP, 6 runs (72 atoms): 550 to 1,331 s each on 8 vCPUs (AMD EPYC, Intel Xeon).", "r²SCAN+rVV10 relaxation of a doped cell in VASP, 2 runs (72 atoms): 1,006 to 1,968 s each on 32 vCPUs (AMD EPYC).", "r²SCAN+rVV10 stress of the doped cell in VASP (72 atoms): 1,985 s on 32 vCPUs (Intel Xeon).", "r²SCAN+rVV10 stress of the undoped cell in VASP (72 atoms): 1,333 s on 32 vCPUs (AMD EPYC).", "r²SCAN bands of the doped cell in VASP (72 atoms): 1,762 s on 32 vCPUs (Intel Xeon).", "r²SCAN bands of the undoped cell in VASP (72 atoms): 1,188 s on 32 vCPUs (AMD EPYC).", "TASK bands of the doped cell in VASP (72 atoms): 1,093 s on 32 vCPUs (Intel Xeon).", "TASK bands of the undoped cell in VASP (72 atoms): 948 s on 32 vCPUs (AMD EPYC).", "LAK bands of the doped cell in VASP (72 atoms): 1,135 s on 32 vCPUs (AMD EPYC).", "LAK bands of the undoped cell in VASP (72 atoms): 1,325 s on 32 vCPUs (AMD EPYC).", "HSE06 bands of the doped cell in VASP (72 atoms): 4,548 s on 32 vCPUs (Intel Xeon).", "HSE06 bands of the undoped cell in VASP (72 atoms): 5,529 s on 32 vCPUs (AMD EPYC)."]}